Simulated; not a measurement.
{"formula": "Sr2CoMnO6", "space_group": "I4/mmm", "property": "band gap", "method": {"name": "HSE06, without phonons or spin–orbit coupling", "program": "dft", "known_error": "In our tests HSE06 left no gap in two magnets that are measured to have one of about 1 eV or more."}, "notes": ["The calculation keeps the crystal's symmetry, so it could miss a gap that needs orbitals or charges to order, or atoms to pair.", "The remaining notes are on the crystal's structure and ground state.", "r²SCAN+U can choose the wrong magnetic order, or give one to a crystal that really has none."], "caution": "The crystal's structure or ground state is in some doubt; see the notes after the results.", "values": {"band_gap_eV": 0.0, "sizes_of_the_largest_moments_within_atomic_spheres_μB": {"Co": 2.79, "Mn": 2.77, "O": 0.2}}, "structure": {"cell": {"a": 5.494, "c": 7.549}, "sites": [["Sr", "4d", 0, 0.5, 0.25], ["Co", "2a", 0, 0, 0], ["Mn", "2b", 0, 0, 0.5], ["O", "4e", 0, 0, 0.2468], ["O", "8h", 0.2561, 0.2561, 0]], "relaxed_in": "r²SCAN+U (U = 2.3 eV on Co and 1.7 eV on Mn)", "starting_structure": "a calculated one from the Alexandria database"}, "ground_state": {"method": "r²SCAN+U", "program": "dft", "energy_above_hull_meV_per_atom": 63, "band_gap_eV": 0.0, "magnetic_order": "ferromagnetic"}, "notes_on_the_results": {"notes": ["Neither spin has a gap at the Fermi level in HSE06.", "The remaining notes are on the crystal's structure and ground state.", "The crystal comes out as a metal with its U, which suits insulators: a U favours moments, and an order of charges or orbitals that would open a gap can be missed."]}, "run_times": {"this_property": ["HSE06 single point with band energies, 2 runs (10 atoms, 5×5×5 k-mesh, bands at 8 k-points, spin-polarised): 47 to 50 s each on 16 vCPUs (AMD EPYC).", "PBEsol+U single point, 6 runs (10 atoms, 3×3×3 k-mesh, spin-polarised): 5 to 7 s each on 4 vCPUs (AMD EPYC), summing to 37 s.", "PBEsol+U search for the lowest filling of the orbitals (10 atoms, 3×3×3 k-mesh, spin-polarised, light settings): 29 s on 4 vCPUs (AMD EPYC).", "Together these used 30 vCPU-minutes."]}}